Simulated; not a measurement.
{"formula": "Cs3ZnF5", "space_group": "I4/mcm", "property": "refractive index and optical absorption", "method": {"name": "r²SCAN by independent particles, moved to HSE06's gap, without excitons, local fields, phonons or spin–orbit coupling", "program": "dft", "known_error": "In our tests on 54 crystals with direct gaps over 1.2 eV, it missed the refractive index measured below the gap by 3% on average, while Abbe numbers were about a quarter too high, and absorption near the edge was often only half the measured."}, "notes": ["The onsets rest on HSE06's gap, which is too narrow in such halides, and leave out excitons, which lower a real edge and so take back part of that error. In our tests on five, that gap lay from 1.5 eV under the measured edge of absorption to 0.3 above it.", "The remaining notes are on the crystal's structure and ground state.", "The gap of a halide in r²SCAN is typically 25 to 35% too narrow, by our tests."], "structure": {"cell": {"a": 7.97, "c": 12.597}, "sites": [["Cs", "4a", 0, 0, 0.25], ["Cs", "8h", 0.1761, 0.6761, 0], ["Zn", "4b", 0, 0.5, 0.25], ["F", "4c", 0, 0, 0], ["F", "16l", 0.1344, 0.6344, 0.3404]], "relaxed_in": "r²SCAN", "starting_structure": "a calculated one from the Alexandria database"}, "values": {"refractive_index_at_long_wavelengths": 1.51, "electronic_permittivity": 2.27, "refractive_index_at_589_nm": 1.52, "birefringence_at_long_wavelengths": 0.002, "birefringence_at_589_nm": 0.002, "abbe_number": 79, "onset_of_direct_absorption_at_1_per_μm_eV": 7.33, "onset_above_band_gap_eV": 0.84, "onset_of_direct_absorption_at_10_per_μm_eV": 8.35, "direct_absorption_at_589_nm_per_μm": 0, "efficiency_of_an_ideal_solar_cell_0.5_μm_thick_by_direct_absorption_percent": 0.0}, "ground_state": {"method": "r²SCAN", "program": "dft", "energy_above_hull_meV_per_atom": 16, "magnetic_order": "none"}, "notes_on_the_results": {"notes": ["Every transition is moved up by 1.29 eV, which makes the least direct gap 6.49 eV, as in HSE06. That is also its band gap.", "The transition across r²SCAN's least direct gap, at Γ, is weak: its Kane energy 2|p|²/m is 0.12 eV, as a mean over polarisations (0.17 across c and 0.00 along c). That is summed over the 2 transitions within about 0.03 eV of the lowest. The first transition at that point whose mean Kane energy is 1 eV or more lies 0.86 eV higher.", "Direct absorption that is under 1 per μm, but can still matter in a thick piece, begins at the least direct gap of 6.49 eV.", "Some polarisation reaches 1 per μm at 7.30 eV, and at 7.39 eV all of them do, a spread of 0.09 eV. By axis, it is first reached at 7.30 eV across c and 7.39 eV along c.", "Up to 13 eV, the mean ε₂, smoothed by 0.1 eV, has peaks of 1.2 at 8.6 eV and 2.2 at 12.0 eV."]}, "run_times": {"this_property": ["HSE06 single point with band energies (18 atoms, 16 k-points, bands at 2 k-points): 36 s on 16 vCPUs (Intel Xeon).", "r²SCAN single point with independent-particle optics (18 atoms, 75 k-points, 149 bands, k·p interpolation between the k-points): 89 s on 4 vCPUs (Intel Xeon).", "r²SCAN single point with independent-particle optics (18 atoms, 75 k-points, 1 k-point for the optics, 44 empty bands): 35 s on 4 vCPUs (Intel Xeon).", "Together these used 18 vCPU-minutes."]}}